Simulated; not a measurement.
{"formula": "Er2HfS5", "space_group": "Pnma", "property": "electric field gradients and quadrupole couplings", "method": {"name": "r²SCAN", "program": "our DFT code", "known_error": "In our tests on 74 crystals, 83 quadrupole couplings of various elements lay typically 10% from the measured ones, and within 25% four times in five, though small ones can be far off."}, "notes": ["The gradients are for atoms at rest. Vzz is the tensor's principal value of largest size. A coupling is the size of eQVzz/h, for the isotope's tabulated quadrupole moment Q (Stone, IAEA, INDC(NDS)-0833, 2021). A site's number counts its element's sites in the structure's order.", "Spin–orbit coupling is left out, which can move the gradients at and beside Hf. In our tests it moved some heavy elements' by next to nothing, and Bi's in Bi₂Se₃ by over half.", "Any hyperfine field from the 4f moments of Er is left out.", "The remaining notes are on the crystal's structure and ground state.", "Er is calculated as trivalent, with its 4f electrons held in the core, so their moment and levels are left out. Its PAW file is pslibrary's, regenerated with an added f projector that was set by agreement with VASP.", "The gap in r²SCAN is typically 20 to 30% too narrow, by our tests.", "The ground state's values with spin–orbit coupling are our DFT code's without it, plus the changes that VASP finds in r²SCAN, since our DFT code can't add it with our PAW files that hold 4f electrons in the core."], "caution": "Some of these results are doubtful; see the notes after them.", "structure": {"cell": {"a": 11.498, "b": 7.657, "c": 7.207}, "sites": [["Er", "8d", 0.1793, 0.003, 0.0191], ["Hf", "4c", 0.4951, 0.25, 0.0757], ["S", "4c", 0.2078, 0.25, 0.3081], ["S", "4c", 0.3193, 0.25, 0.8299], ["S", "4c", 0.497, 0.25, 0.4485], ["S", "8d", 0.0956, 0.036, 0.6598]], "relaxed_in": "r²SCAN", "starting_structure": "a calculated one from the Materials Project"}, "values": {"sites": {"Er": {"Vzz_1e21_V_per_m2": null}, "Hf": {"Vzz_1e21_V_per_m2": -10.1, "asymmetry": 0.86, "isotope": "177Hf", "quadrupole_coupling_size_MHz": 825, "highest_NQR_line_MHz": 163}, "S1": {"Vzz_1e21_V_per_m2": 1.95, "asymmetry": 0.14, "Vzz_axis": "along b", "isotope": "33S", "quadrupole_coupling_size_MHz": 3.28, "highest_NQR_line_MHz": 1.64}, "S2": {"Vzz_1e21_V_per_m2": 1.25, "asymmetry": 0.93, "Vzz_axis": "at 55° to its shortest bond (to Hf)", "isotope": "33S", "quadrupole_coupling_size_MHz": 2.1, "highest_NQR_line_MHz": 1.19}, "S3": {"Vzz_1e21_V_per_m2": -0.91, "asymmetry": 0.62, "Vzz_axis": "at 26° to its shortest bond (to Hf)", "isotope": "33S", "quadrupole_coupling_size_MHz": 1.53, "highest_NQR_line_MHz": 0.81}, "S4": {"Vzz_1e21_V_per_m2": 2.42, "asymmetry": 0.58, "Vzz_axis": "at 89° to its shortest bond (to Hf)", "isotope": "33S", "quadrupole_coupling_size_MHz": 4.07, "highest_NQR_line_MHz": 2.14}}}, "ground_state": {"method": "r²SCAN", "program": "our DFT code", "energy_above_hull_meV_per_atom": 25, "magnetic_order_without_4f_moments": "none"}, "notes_on_the_results": {"notes": ["In 10²¹ V/m², Vzz comes out as +7.58 (asymmetry 0.81) at Er. That isn't given as a value, since the 4f electrons are frozen as a round shell, which leaves out their own gradient.", "By Löwdin's projections, S1's p orbital along the axis of Vzz holds 1.56 electrons, and the two across it 1.58 each on average; S2's p orbital along the axis of Vzz holds 1.58 electrons, and the two across it 1.60 each on average; S4's p orbital along the axis of Vzz holds 1.55 electrons, and the two across it 1.58 each on average. These counts move charge from anions to cations, so they compare only between sites with like neighbours, and to about 0.03 electron. In our tests an imbalance of under 0.2 electron followed the gradient poorly.", "Where the asymmetry is near 1, Vzz's sign and axis say little."]}, "run_times": {"this_property": ["Our DFT code, r²SCAN single point with electric field gradients (32 atoms, 72 k-points): 20 s on 16 vCPUs (AMD EPYC).", "Our DFT code, r²SCAN single point (32 atoms, 72 k-points): 28 s on 16 vCPUs (AMD EPYC).", "Together these used 13 vCPU-minutes."]}}